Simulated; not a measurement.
{"formula": "AgCdFeF6", "space_group": "P4_2nm", "property": "relaxed structure and formation energy", "method": {"name": "r²SCAN+U (U = 2.5 eV on Fe)", "program": "dft", "known_error": "On oxides and halides with a U in our tests, it missed measured formation enthalpies by 0.03 eV per atom and volumes by 1% on average. Its competing phases and elements may have used any of our builds. Put on one zero, their energies agreed within 0.13 meV per atom in nine of ten, but about one magnetic run in fifty ended in another state."}, "notes": ["A learned potential took the relaxation's first steps, and DFT finished it. No distortion of lower symmetry was looked for, except any that an order of spins or orbitals brings, so the crystal may be unstable against one.", "The hull is built from a list of measured and predicted phases of these elements, in the same method. Most of those were relaxed by a learned potential and then loosely by DFT, which in a few left the potential's cell as it was.", "The energies of the metals with a U, and of O₂, F₂ and Cl₂, each have a shift that is fitted to measured formation enthalpies.", "In our tests on fluorides of Cr and Co, the method favoured the metal's higher valence by about 0.2 eV per metal atom, which bears on the energy above the hull.", "A label such as F1 counts that element's sites, in the structure's order.", "The formation energy is relative to fcc Ag, hcp Cd, Fe's fitted energy and F₂'s fitted energy.", "Our list of phases has no other structure of this formula, so none was compared.", "Its gap is called direct or indirect in the zone of the magnetic cell, which is twice as large as the crystal's primitive cell and folds its bands.", "In our tests on five chlorides and bromides, the gap in r²SCAN with a U was up to 1.5 eV too narrow. We have tested no fluoride, whose gap may be several eV too narrow.", "r²SCAN+U can choose the wrong magnetic order, or give one to a crystal that really has none."], "structure": {"cell": {"a": 5.086, "c": 10.074}, "sites": [["Ag", "2a", 0, 0, 0], ["Cd", "2a", 0, 0, 0.3271], ["Fe", "2a", 0, 0, 0.6645], ["F", "4c", 0.1742, 0.1742, 0.5149], ["F", "4c", 0.1948, 0.1948, 0.7992], ["F", "4c", 0.2313, 0.2313, 0.1772]], "relaxed_in": "r²SCAN+U (U = 2.5 eV on Fe)", "before_relaxation": {"source": "a calculated one from the Alexandria database", "space_group": "P4_2nm", "cell": {"a": 5.166, "c": 10.24}, "sites": [["Ag", "2a", 0, 0, 0], ["Cd", "2a", 0, 0, 0.3267], ["Fe", "2a", 0, 0, 0.6644], ["F", "4c", 0.1734, 0.1734, 0.5154], ["F", "4c", 0.1938, 0.1938, 0.7984], ["F", "4c", 0.2322, 0.2322, 0.1768]]}}, "values": {"formation_energy_eV_per_atom": -2.244, "energy_above_hull_meV_per_atom": 37, "band_gap_eV": 1.87, "gap_is_direct": false, "least_direct_gap_eV": 1.89, "density_g_per_cm3": 4.97, "volume_Å3_per_atom": 14.48, "magnetic_order": "antiferromagnetic", "kind_of_order_is_decided_in_this_method": true, "net_moment_μB_per_formula_unit": 0.0, "dimensions_of_bonding": 3, "is_polar": true, "nearest_neighbours_Å": {"Fe–F": 1.94, "Cd–F": 2.21, "Ag–F": 2.35}, "neighbours": {"Ag": "6 F (2 at 2.35, 2 at 2.44 and 2 at 2.46 Å) [AgF₆ octahedron, angles 69 to 102°]", "Cd": "6 F (2 at 2.21, 2 at 2.25 and 2 at 2.27 Å) [CdF₆ octahedron, angles 67 to 99°]", "Fe": "6 F (2 at 1.94, 2 at 1.95 and 2 at 1.96 Å) [FeF₆ octahedron, angles 80 to 94°]", "F1": "1 Fe at 1.96 Å, 1 Cd at 2.27 Å and 1 Ag at 2.35 Å", "F2": "1 Fe at 1.95 Å, 1 Cd at 2.21 Å and 1 Ag at 2.46 Å", "F3": "1 Fe at 1.94 Å, 1 Cd at 2.25 Å and 1 Ag at 2.44 Å"}, "shortest_distances_of_other_pairs_Å": {"Ag–Cd": 3.29, "Ag–Fe": 3.38, "Cd–Fe": 3.4}, "lowest_mixture_of_other_formulas": [{"formula": "Ag2FeF5", "space_group": "Immm", "share_of_atoms": 0.444, "formation_energy_eV_per_atom": -1.932, "structure_is_by_analogy": true}, {"formula": "CdF2", "space_group": "Fm-3m", "share_of_atoms": 0.333, "formation_energy_eV_per_atom": -2.509, "structure_is_from": "the Materials Project"}, {"formula": "FeF3", "space_group": "R-3c", "share_of_atoms": 0.222, "formation_energy_eV_per_atom": -2.638, "structure_is_from": "the Materials Project"}], "energy_above_that_mixture_meV_per_atom": 37}, "notes_on_the_results": {"notes": ["Through its 6 F, Ag shares edges with 1 Cd and 1 Fe, and corners with 4 Cd and 4 Fe. Through its 6 F, Cd shares edges with 1 Ag and 1 Fe, and corners with 4 Ag and 4 Fe. Through its 6 F, Fe shares edges with 1 Ag and 1 Cd, and corners with 4 Ag and 4 Cd.", "Occupations of the d shells' natural orbitals, out of 1 for each spin, with U = 2.5 eV on Fe: Fe, majority 0.99 × 5 and minority 0.20 × 2, 0.09, 0.08 × 2."]}, "run_times": {"relaxation_and_ground_state": ["The learned potential PET-OMat, first guess at the structure, which DFT may not use (18 atoms): 12 s on 4 vCPUs (AMD EPYC).", "r²SCAN+U single point, 11 runs (spin-polarised): from 17 s (18 atoms, 32 k-points, light settings) to 52 s (36 atoms, 18 k-points, light settings) on 4 vCPUs (Intel Xeon), summing to 5.7 min.", "r²SCAN+U single point, 3 runs (36 atoms, spin-polarised): from 24 s (16 k-points, light settings) to 50 s (72 k-points) on 16 vCPUs (Intel Xeon), summing to 1.9 min.", "r²SCAN+U relaxation (18 atoms, 75 k-points, spin-polarised, 6 steps): 25 s on 16 vCPUs (Intel Xeon).", "r²SCAN+U single point (18 atoms, 32 k-points, light settings): 21 s on 4 vCPUs (Intel Xeon).", "r²SCAN+U single point with band energies, 2 runs (36 atoms, 72 k-points, spin-polarised): 80 s (bands at 22 k-points) and 84 s (bands at 29 k-points) on 16 vCPUs (Intel Xeon).", "Together these used 1.7 vCPU-hours."]}}